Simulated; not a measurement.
{"formula": "Cu2Ag5Au5", "space_group": "C2/m", "property": "Bader charges", "method": {"name": "r²SCAN, with Bader's analysis of the density", "program": "our DFT code", "known_error": "In our tests on over 100 crystals, our DFT code's and VASP's mean charges of an element differed by 0.01 e in the median, and by about 0.3 e at most, in perchlorates, where our DFT code's match a calculation with all the electrons."}, "notes": ["Sites are numbered by element in the order of the structure's list, and are given only where an element's atoms differ by 0.05 e or more.", "A Bader charge is not an oxidation state: in a salt it's usually smaller, and in an alloy it also counts how the atoms share the space.", "Our own script averages the atoms' charges, and gives any maximum of the density on a bond between two like atoms of a non-metal or metalloid to those atoms.", "Electrons between the atoms, as in an electride, count as an atom's unless the density has a maximum there.", "The values leave out spin–orbit coupling."], "values": {"mean_charges_e": {"Cu": 0.29, "Ag": 0.15, "Au": -0.27}, "charges_of_unlike_sites_e": {"Au1": -0.32, "Au2": -0.26, "Au3": -0.24}, "mean_basin_volumes_Å3": {"Cu": 12.4, "Ag": 15.8, "Au": 18.8}}, "structure": {"cell": {"a": 12.05, "b": 4.073, "c": 8.987, "beta": 116.26}, "sites": [["Cu", "4i", 0.4156, 0, 0.7514], ["Ag", "2a", 0, 0, 0], ["Ag", "4i", 0.0787, 0, 0.7489], ["Ag", "4i", 0.1679, 0, 0.4996], ["Au", "2d", 0, 0.5, 0.5], ["Au", "4i", 0.2443, 0, 0.2495], ["Au", "4i", 0.3398, 0, 0.0027]], "relaxed_in": "r²SCAN", "starting_structure": "a calculated one from the Alexandria database"}, "ground_state": {"method": "r²SCAN", "program": "our DFT code", "energy_above_hull_meV_per_atom": 51, "magnetic_order": "none"}, "run_times": {"this_property": ["Our DFT code, r²SCAN single point with Bader charges (12 atoms, 480 k-points): 34 s on 16 vCPUs (Intel Xeon)."]}}